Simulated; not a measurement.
{"formula": "Sn4Se3S", "space_group": "Pm", "property": "Pockels effect", "method": {"name": "r²SCAN perturbation theory for χ⁽²⁾, the Raman tensors and the Born charges, and r²SCAN+rVV10 finite displacements for the vibrations at Γ, in a clamped cell at 0 K and at low optical frequency", "program": "The DFT code, with our own scripts for combining those by Veithen, Gonze and Ghosez's formula", "known_error": "In our tests on three crystals whose gaps in r²SCAN are under 1.5 eV, CdSe's r was 0.9 times the measured one, GaAs's 1.4 times, and CuCl's had the wrong sign."}, "notes": ["r is in Voigt's notation, with x, y and z along a, b and c. Symmetry gives the entries that aren't listed, and all change sign in the inverted crystal.", "Each largest value is over all polarisations of the light and directions of the field. The field's sense, which isn't given, is the one that makes r positive, and its parts' signs follow that.", "A field E changes the refractive index n by −n³rE/2.", "The electrons' and the ions' parts are given for the six largest entries only.", "Where a cation has a lone pair, as Pb, Bi and Sn can, r²SCAN can greatly overstate the polar distortion, as it did in PbTiO₃ and Sn₂P₂S₆.", "The values leave out spin–orbit coupling."], "caution": "The crystal's structure or ground state is in some doubt; see the notes after the results.", "values": {"largest_r_pm_per_V": 4.0, "largest_n3r_pm_per_V": 215, "largest_n3r_over_the_permittivity_along_the_field_pm_per_V": 7.42, "of_the_largest_r": {"light_polarised": "at θ = 4° from z and φ = 180° from x", "field": "at θ = 8° from z and φ = 0° from x", "electrons_part_pm_per_V": 0.16, "ions_part_pm_per_V": 3.84, "clamped_permittivity_along_the_field": 29.0, "vibrations_that_give_most": [{"frequency_cm-1": 135, "part_pm_per_V": 4.49, "kinetic_energy": "61% on Se and 38% on Sn"}, {"frequency_cm-1": 36, "part_pm_per_V": 1.44, "kinetic_energy": "73% on Sn and 23% on Se"}]}, "r_pm_per_V": {"r33": 3.93, "r11": -1.29, "r62": -0.9, "r13": 0.83, "r21": -0.78, "r31": 0.66, "r42": 0.58, "r51": 0.48, "r23": 0.41, "r53": -0.29}, "electrons_parts_pm_per_V": {"r33": 0.16, "r11": 0.06, "r62": 0.21, "r13": 0.0, "r21": 0.19, "r31": 0.06}, "ions_parts_pm_per_V": {"r33": 3.78, "r11": -1.35, "r62": -1.11, "r13": 0.83, "r21": -0.97, "r31": 0.6}, "refractive_indices_for_light_polarised": {"at θ = 84° from z and φ = 0° from x": 3.684, "at θ = 6° from z and φ = 180° from x": 3.772, "along b": 3.942}}, "structure": {"cell": {"a": 4.559, "b": 4.079, "c": 11.425, "beta": 90.15}, "sites": [["Sn", "1a", 0, 0, 0], ["Sn", "1a", 0.2405, 0, 0.502], ["Sn", "1b", 0.4662, 0.5, 0.2595], ["Sn", "1b", 0.7451, 0.5, 0.7711], ["Se", "1a", 0.3438, 0, 0.7416], ["Se", "1a", 0.8715, 0, 0.2362], ["Se", "1b", 0.8398, 0.5, 0.5332], ["S", "1b", 0.3674, 0.5, 0.0335]], "relaxed_in": "r²SCAN+rVV10", "starting_structure": "a calculated one from the Open Quantum Materials Database"}, "ground_state": {"method": "r²SCAN+rVV10", "program": "dft", "energy_above_hull_meV_per_atom": 3, "magnetic_order": "none"}, "notes_on_the_results": {"notes": ["The electrons' response keeps r²SCAN's own gap, which is about 1.0 eV on its k-mesh, though a mesh can miss the band edges. The cell is clamped, as above its acoustic resonances, so the part that a piezoelectric strain adds is left out.", "The product n³r is largest for about the same light and field as r.", "The ratio of n³r to the clamped permittivity along the field is largest for about the same light and field as r.", "The remaining notes are on the crystal's structure and ground state.", "At its size, the gap in r²SCAN+rVV10 is typically 20 to 40% too narrow, by our tests, and can be under half the real one."]}, "run_times": {"this_property": ["r²SCAN DFPT Raman tensors and χ⁽²⁾ with their ground state (8 atoms, 60 k-points, 1,344-point k-mesh for the density and further k-points of its own for the field's response): 40 min on 16 vCPUs (AMD EPYC).", "r²SCAN+rVV10 finite-difference Γ-point phonons with their ground state (8 atoms, 100 k-points): 2.0 min on 16 vCPUs (Intel Xeon).", "r²SCAN DFPT permittivity and Born charges with their ground state (8 atoms, 100 k-points, 440-point k-mesh for the density and further k-points of its own for the field's response): 2.4 min on 16 vCPUs (AMD EPYC).", "Together these used 12 vCPU-hours."]}}